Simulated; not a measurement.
{"formula": "KCdFe2Br8", "space_group": "C2/m", "property": "band gap", "method": {"name": "HSE06, without phonons or spin–orbit coupling", "program": "dft", "known_error": "In our tests on 44 magnetic insulators of 3d metals, HSE06 missed the measured gap, mostly an edge of absorption, by 0.7 eV on average, and was usually too wide."}, "notes": ["The least direct gap is taken within one spin.", "HSE06 can hold up moments and open a false gap in a compound that is really a metal, as many with one d electron or a mixed valence are.", "Coordinates of k are in the reciprocal axes of the conventional cell.", "The remaining notes are on the crystal's structure and ground state.", "r²SCAN+U+rVV10 can choose the wrong magnetic order, or give one to a crystal that really has none."], "caution": "Some of these results are doubtful; see the notes after them.", "structure": {"cell": {"a": 10.82, "b": 7.597, "c": 9.415, "beta": 97.67}, "sites": [["K", "2a", 0, 0, 0], ["Cd", "2c", 0, 0, 0.5], ["Fe", "4i", 0.3883, 0, 0.7239], ["Br", "4i", 0.2532, 0, 0.4989], ["Br", "4i", 0.3051, 0, 0.9426], ["Br", "8j", 0.0282, 0.2491, 0.7186]], "relaxed_in": "r²SCAN+U+rVV10 (U = 2.5 eV on Fe)", "starting_structure": "a calculated one from the Alexandria database"}, "values": {"band_gap_eV": 0.68, "gap_type": "indirect, but nearly direct", "valence_top_at": "zone-boundary point k = (0.5, 0.5, −0.5)", "conduction_bottom_at": "zone-boundary point k = (1, 0, −0.5)", "least_direct_gap_eV": 0.7, "least_direct_gap_at": "zone-boundary point k = (0.5, 0.5, −0.5)", "sizes_of_the_largest_moments_within_atomic_spheres_μB": {"Fe": 3.95, "Br": 0.17}}, "ground_state": {"method": "r²SCAN+U+rVV10", "program": "dft", "energy_above_hull_meV_per_atom": 94, "band_gap_eV": 0.0, "magnetic_order": "ferromagnetic", "kind_of_order_is_decided_in_this_method": false}, "notes_on_the_results": {"notes": ["Both edges belong to the minority spin.", "HSE06's state is the lower of two that were found with the d or f orbitals filled differently, by 11 meV per atom.", "The structure was relaxed as a metal's, since r²SCAN+U+rVV10 leaves it no gap.", "The remaining notes are on the crystal's structure and ground state.", "The magnetic order is undecided, since the lowest states are too close to rank with confidence.", "The ground state's Fermi level lies about 0.2 eV above a gap of about 0.6 eV, with 1 electron between them for every 12 atoms, and about 0.2 eV below a gap of about 1.3 eV, with 1 hole between them for every 12 atoms.", "The crystal comes out as a metal with its U, which suits insulators: a U favours moments, and an order of charges or orbitals that would open a gap can be missed."]}, "run_times": {"this_property": ["HSE06 single point with band energies (12 atoms, 48 k-points, bands at 6 k-points, spin-polarised): 1.7 min on 16 vCPUs (Intel Xeon).", "HSE06 single point with band energies, 2 runs (12 atoms, 48 k-points, spin-polarised): 80 s (bands at 6 k-points) and 1.8 min (bands at 7 k-points) on 32 vCPUs (Intel Xeon).", "PBEsol+U single point, 2 runs (12 atoms, 9 k-points, spin-polarised): 9 to 22 s each on 4 vCPUs (Intel Xeon).", "PBEsol+U search for the lowest filling of the orbitals (12 atoms, 9 k-points, spin-polarised, light settings): 3.8 min on 4 vCPUs (Intel Xeon).", "Together these used 2.4 vCPU-hours."]}}